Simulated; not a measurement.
{"formula": "Ag2InGaSe4", "space_group": "I-4", "property": "point defect", "of": {"defect": "In on Ag's site", "site": ["Ag", "2a", 0, 0, 0]}, "method": {"name": "r²SCAN+rVV10 supercell at one k-point, searched from several starting structures in PBEsol, corrected for its size, and set against HSE06's band edges", "program": "VASP 6.6.1, with our DFT code for the band edges and the permittivity, and pydefect 0.10.1 for the correction"}, "notes": ["Charges from +2 to 0 were calculated, in a supercell of 48 atoms whose images lie 11.1 Å apart. There, at one mean-value k-point, away from Γ, VASP relaxed 13 defect structures with PBEsol, and then, with r²SCAN+rVV10, the best at each charge that the defect held. A relaxation stops, often at its first step in the second functional, once it is predicted to gain under 4 meV more in the first or 8 meV in the second, and that gain is counted. One that runs out of steps may have up to 50 meV left. The size correction (after Kumagai and Oba) uses a static permittivity of 10.7 to 11.0 by axis. Of two sites it is on the one that is lowest at a charge of +2, by 0.09 eV in PBEsol. Its other charges were started only there, and on another site its levels may differ.", "Only the nearest neighbours are listed, so longer bonds may be left out.", "The remaining notes are on the crystal's structure and ground state.", "r²SCAN+rVV10 puts Cu's and Ag's filled d levels too high, so such a compound's gap is typically 0.6 to 1.1 eV too narrow, and can close."], "caution": "Some of these results are doubtful; see the notes after them.", "structure": {"cell": {"a": 6.048, "c": 11.377}, "sites": [["Ag", "2a", 0, 0, 0], ["Ag", "2c", 0, 0.5, 0.25], ["In", "2b", 0, 0, 0.5], ["Ga", "2d", 0, 0.5, 0.75], ["Se", "8g", 0.2316, 0.2643, 0.6312]], "relaxed_in": "r²SCAN+rVV10", "starting_structure": "a calculated one from the Materials Project"}, "values": {"host_band_gap_eV": 1.18, "stable_charges": [2, 1, 0], "further_charges_may_be_stable": true, "transition_levels": [{"charges": "+2/+1", "above_valence_band_eV": 1.14, "below_conduction_band_eV": 0.05, "kind": "shallow donor"}, {"charges": "+1/0", "above_valence_band_eV": 1.17, "below_conduction_band_eV": 0.01, "kind": "shallow donor"}], "formation_energy_with_fermi_level_at_valence_band_top_eV": {"+2": -0.75, "+1": 0.39, "0": 1.56}, "formation_energy_with_fermi_level_in_mid_gap_eV": 0.44, "growth_for_these_energies": {"favours_the_defect": "most", "chemical_potentials_from_elements_at_0_K_eV": {"In": -0.83, "Ag": 0.0}, "in_equilibrium_with": ["elemental Ag", "solid AgGaSe₂ from the Materials Project", "solid AgInSe₂ from the Materials Project", "solid InGaSe₃ from the Materials Project"]}, "opposite_growth": {"chemical_potentials_from_elements_at_0_K_eV": {"In": -1.73, "Ag": -0.16}, "in_equilibrium_with": ["solid AgGaSe₂ from the Materials Project", "solid AgInSe₂ from the Materials Project", "solid AgSe₂ (structure by analogy)", "solid Ag₉GaSe₆ from the Materials Project"], "adds_to_formation_energy_eV": 0.74}}, "ground_state": {"method": "r²SCAN+rVV10", "program": "our DFT code", "energy_above_hull_meV_per_atom": 1, "magnetic_order": "none"}, "notes_on_the_results": {"notes": ["Aligned by the mean electrostatic potential, HSE06's valence-band top lies 0.35 eV below r²SCAN+rVV10's, and its conduction-band bottom 0.25 eV above r²SCAN+rVV10's, whose gap is 0.58 eV with the supercell's settings. Unless it is said below, a deep level stays put while those edges move, so its depth changes by that edge's shift.", "The level (+2/+1) is shallow: no deeper state of its electron was found by a search that began in PBEsol, and a hydrogen-like model with a calculated band mass of 0.1 free-electron masses binds it by roughly 0.048 eV. The level (+1/0) is shallow: no deeper state of its electron was found by a search that began in PBEsol, and a hydrogen-like model with a calculated band mass of 0.1 free-electron masses binds it by roughly 0.012 eV.", "At a charge of +2, it has 4 Se at 2.61 Å, where Ag had 4 Se at 2.63 Å.", "At a charge of 0 it or the atoms near it can rearrange, but the best such structure that was found misses being stable by 0.04 eV where it comes nearest: it has 3 Se at 2.76 to 2.82 Å, 1 Ag at 2.88 Å, 1 In at 3.16 Å and 1 Ga at 3.31 Å, where Ag had 4 Se at 2.63 Å (of which 1 Se is now 3.71 Å away), and lies 1.5 Å off the site.", "No run was made at a negative charge, since the search stops where PBEsol shows no level of the defect's own for more electrons, so such a state isn't ruled out.", "With the Fermi level less than 0.37 eV above the valence-band top its energy is below zero, so it would form until it had pushed the Fermi level back."], "on_the_method": {"known_error": "This sort of defect wasn't checked systematically, but donors' levels deeper than 0.1 eV were 0.4 eV from measured ones on average, and anion vacancies' 0.6 eV; formation energies were 0.5 eV off for Schottky and Frenkel pairs, nearly all in halides, and a like calculation of neutral oxygen vacancies was 0.8 eV off."}}, "run_times": {"this_property": ["Our DFT code, r²SCAN single point, 2 runs (8 atoms): 7 s (4×4×4 k-mesh) and 19 s (200 k-points) on 4 vCPUs (AMD EPYC).", "Our DFT code, r²SCAN single point with band energies, 2 runs (8 atoms, 5×5×5 k-mesh): 12 s (bands at 3 k-points) and 23 s (bands at 97 k-points) on 4 vCPUs (AMD EPYC).", "Our DFT code, HSE06 single point (8 atoms, 75 k-points): 30 s on 16 vCPUs (AMD EPYC).", "Our DFT code, r²SCAN single point with band energies (8 atoms, 5×5×5 k-mesh, bands at 4 k-points): 10 s on 4 vCPUs (AMD EPYC).", "Our DFT code, r²SCAN DFPT Γ-point phonons, permittivity and Born charges with their ground state (8 atoms, 200 k-points, further k-points of its own for the field's response): 5.1 min on 4 vCPUs (Intel Xeon 6975P-C).", "pydefect, finite-size charge corrections, 11 runs: 1 to 4 s each on 4 vCPUs, summing to 26 s.", "Its runs, timed or not, include those on the perfect crystal, and any on an element, but not those behind its hull of competing phases."]}}